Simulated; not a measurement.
{"material": "CoSi₂ on F-terminated diamond(001)", "family": "contacts to diamond", "design": {"semiconductor": "diamond", "face": "(001)", "contact": "CoSi2", "termination": "F"}, "name": "CoSi₂ on F-terminated diamond(001)", "semiconductor": "diamond", "semiconductor_face": "(001)", "contact": "CoSi2", "contact_structure": "fluorite type", "contact_space_group": "Fm-3m", "spin": "none, so any magnetic order is left out", "terminating_element": "F", "segregated_element": null, "method": "Periodic cells of alternating semiconductor and contact, each with two interfaces and its own orientation of the contact, which takes the strain. The learned potential PET-MAD chose each cell's endings and arrangement. Our DFT code then relaxed all but the semiconductor's middle in r²SCAN (PAW, 480 eV). A barrier joins r²SCAN's Fermi level to the bulk's HSE06 band edges through the electrostatic potential in that middle, with spin–orbit coupling in the valence edge. It and the interface energy are means of the cell's two interfaces. The interface energy is against the bulk semiconductor and the strained contact, whose strain energy is the learned potential's, at the chemical potentials given, which are in the middle of any range that is left free, and against the pure element for any added atoms. That with no reservoir has each cell at the potentials that favour it least, of those that the two crystals allow. A relaxation has settled once its forces are under 0.12 eV/Å and the next step promises under 0.03 eV, or once they are under 0.35 eV/Å and two steps have gained under 0.03 eV.", "check_against_measurements": {"summary": "This method failed its comparison with measurements on such contacts. Against published hole barriers of 38 contacts on bare or terminated diamond, it was 0.62 eV off (root mean square), and 0.31 eV too high on average. The difference between two contacts or terminations was 0.66 eV off, which ties with the 0.67 eV of predicting none. Compounds and interface energies are unchecked. That comparison came before terminated faces were made to keep their order, and a rerun of most of those cases was no better. The calculated gap is 5.30 eV, against a measured 5.47 (as quoted by Baumann and Nemanich, Journal of Applied Physics 83, 2072, 1998). So these values are this method's, and aren't known to be a real contact's.", "properties": {}}, "notes": ["with one cell, the barrier is that of the arrangement found, and another search could give a different one", "the interface energy includes the added atoms' binding, against their own gas or crystal, so it can be negative", "every interface is clean and at 0 K; the search lets the outer 3 to 4 Å of each crystal mix, which for a reactive metal can take up most or all of the contact, as that may be only 11 Å thick", "the search is short and can miss the lowest arrangement, and the barriers have no image lowering or band bending", "the k-mesh is shifted to leave out the zone's centre, so states at a band's very edge aren't sampled; a negative barrier means that the Fermi level lies in the band, and its size is rough", "VASP supplied the band edges' small steps from the k-mesh to the true extrema, and the spin–orbit shift", "each face has one terminating atom for each of its outer atoms, and the search favoured arrangements that keep that layer on it under the contact"], "electron_barrier_eV": 2.06, "hole_barrier_eV": 3.24, "hse06_band_gap_eV": 5.3, "interface_energy_J_per_m2": -2.22, "interface_energy_with_no_reservoir_J_per_m2": -2.22, "values_are": "means over the cells", "cells_without_a_result": 0, "barrier_standard_error_eV": 0.23, "barrier_standard_error_is": "from the 0.23 eV by which such a contact's cells usually scatter", "chemical_potentials_against_the_elements_eV": {"C": 0.0, "Co": -0.62, "Si": -0.31}, "cells": [{"contact_face": "(110)", "contact_strains_percent": [0.5, -5.3], "area_angstrom2": 38.0, "formula": "C132Co14F12Si28", "electron_barrier_eV": 2.06, "hole_barrier_eV": 3.24, "interface_energy_J_per_m2": -2.22, "k_mesh": [6, 4, 1], "largest_force_eV_per_angstrom": 0.338, "relaxation_settled": true, "thickest_mixed_layer_angstrom": 0.0, "contact_atoms": 42, "contact_atoms_over_3.6_angstrom_from_the_semiconductors": 42, "structure_from_the_learned_potential": {"lattice_angstrom": [[5.035, 0.0, 0.0], [0.0, 7.553, 0.0], [0.309, -3.814, 38.811]], "species": ["Co", "Co", "Si", "Si", "Si", "Si", "Si", "Si", "Si", "Si", "Co", "Co", "F", "F", "F", "F", "F", "F", "C", "C", "C", "C", "C", "C", "C", "C", "C", "C", "C", "C", "C", "C", "C", "C", "C", "C", "C", "C", "C", "C", "C", "C", "C", "C", "C", "C", "C", "C", "C", "C", "C", "C", "C", "C", "C", "C", "C", "C", "C", "C", "C", "C", "C", "C", "C", "C", "C", "C", "C", "C", "C", "C", "C", "C", "C", "C", "C", "C", "C", "C", "C", "C", "C", "C", "C", "C", "C", "C", "C", "C", "C", "C", "C", "C", "C", "C", "C", "C", "C", "C", "C", "C", "C", "C", "C", "C", "C", "C", "C", "C", "C", "C", "C", "C", "C", "C", "C", "C", "C", "C", "C", "C", "C", "C", "C", "C", "C", "C", "C", "C", "C", "C", "C", "C", "C", "C", "C", "C", "C", "C", "C", "C", "C", "C", "C", "C", "C", "C", "C", "C", "F", "F", "F", "F", "F", "F", "Co", "Co", "Si", "Si", "Si", "Si", "Si", "Si", "Si", "Si", "Co", "Co", "Co", "Co", "Si", "Si", "Si", "Si", "Co", "Co", "Si", "Si", "Si", "Si", "Co", "Co", "Si", "Si", "Si", "Si"], "cartesian_positions_angstrom": [[1.121, 1.916, -15.2], [1.121, 5.692, -15.2], [2.391, 7.581, -15.089], [2.392, 3.805, -15.09], [4.89, 7.581, -15.089], [4.89, 3.804, -15.09], [2.352, 1.918, -13.253], [4.931, 1.917, -13.248], [2.352, 5.69, -13.252], [4.931, 5.69, -13.248], [3.64, 7.581, -13.218], [3.642, 3.804, -13.216], [3.8, 3.78, -10.094], [1.252, 1.247, -10.092], [1.255, 3.778, -10.096], [3.789, 1.257, -10.093], [1.244, 6.304, -10.094], [3.79, 6.301, -10.092], [3.332, 3.778, -8.818], [1.71, 1.256, -8.817], [3.329, 1.254, -8.816], [3.328, 6.296, -8.816], [1.711, 3.778, -8.817], [1.708, 6.297, -8.821], [3.697, 5.038, -8.017], [3.698, 2.516, -8.02], [1.34, 0.0, -8.013], [1.341, 2.519, -8.021], [3.695, -0.002, -8.012], [1.342, 5.037, -8.018], [5.036, 5.035, -7.203], [5.035, 7.552, -7.203], [5.035, 2.517, -7.205], [2.519, -0.002, -7.032], [2.518, 2.522, -7.037], [2.521, 5.034, -7.034], [5.035, 6.292, -6.276], [5.037, 3.776, -6.276], [5.034, 1.259, -6.277], [2.519, 6.294, -6.178], [2.518, 1.26, -6.179], [2.519, 3.777, -6.177], [3.79, 6.294, -5.337], [1.245, 1.26, -5.337], [1.246, 3.776, -5.336], [3.791, 3.775, -5.336], [1.246, 6.294, -5.339], [3.79, 1.261, -5.335], [3.79, 2.518, -4.446], [1.245, 2.518, -4.449], [3.788, 7.554, -4.449], [1.245, 5.036, -4.45], [1.247, 0.0, -4.45], [3.791, 5.035, -4.449], [2.518, 0.0, -3.561], [2.518, 2.518, -3.561], [2.518, 5.036, -3.561], [0.0, 0.0, -3.561], [0.0, 2.518, -3.561], [0.0, 5.036, -3.561], [2.518, 1.259, -2.67], [2.518, 3.777, -2.67], [2.518, 6.294, -2.67], [0.0, 1.259, -2.67], [0.0, 3.777, -2.67], [5.036, 6.294, -2.67], [3.777, 6.294, -1.78], [3.777, 1.259, -1.78], [3.777, 3.777, -1.78], [1.259, 6.294, -1.78], [1.259, 1.259, -1.78], [1.259, 3.777, -1.78], [3.777, 7.553, -0.89], [3.777, 2.518, -0.89], [3.777, 5.036, -0.89], [1.259, 7.553, -0.89], [1.259, 2.518, -0.89], [1.259, 5.036, -0.89], [0.0, 5.036, 0.0], [0.0, 0.0, 0.0], [0.0, 2.518, 0.0], [2.518, 5.036, 0.0], [2.518, 0.0, 0.0], [2.518, 2.518, 0.0], [0.0, 6.294, 0.89], [0.0, 1.259, 0.89], [0.0, 3.777, 0.89], [2.518, 6.294, 0.89], [2.518, 1.259, 0.89], [2.518, 3.777, 0.89], [1.259, 3.777, 1.78], [1.259, 6.294, 1.78], [1.259, 1.259, 1.78], [3.777, 3.777, 1.78], [3.777, 6.294, 1.78], [3.777, 1.259, 1.78], [1.259, 5.036, 2.67], [1.259, 7.553, 2.67], [1.259, 2.518, 2.67], [3.777, 5.036, 2.67], [3.777, 7.553, 2.67], [3.777, 2.518, 2.67], [2.518, 2.518, 3.561], [2.518, 5.036, 3.561], [2.518, 0.0, 3.561], [5.036, 2.518, 3.561], [5.036, 5.036, 3.561], [5.036, 0.0, 3.561], [2.517, 1.259, 4.445], [2.516, 3.776, 4.443], [2.519, 6.295, 4.445], [5.034, 6.294, 4.455], [5.034, 1.259, 4.455], [-0.0, 3.776, 4.454], [1.272, 1.256, 5.339], [3.761, 3.778, 5.339], [3.762, 6.295, 5.339], [1.273, 3.777, 5.338], [1.273, 6.295, 5.337], [3.761, 1.259, 5.338], [3.761, 5.037, 6.228], [1.272, 2.517, 6.224], [3.76, 2.517, 6.225], [3.761, 7.554, 6.227], [1.273, -0.002, 6.229], [1.273, 5.037, 6.227], [5.034, 0.001, 7.066], [5.035, 5.035, 7.065], [-0.003, 2.519, 7.064], [2.516, 2.516, 7.165], [2.517, 0.001, 7.168], [2.518, 5.035, 7.168], [5.037, 6.295, 7.92], [-0.001, 3.777, 7.919], [5.033, 1.26, 7.922], [2.518, 3.774, 8.092], [2.515, 6.294, 8.092], [2.514, 1.26, 8.095], [3.859, 3.777, 8.903], [1.175, 3.782, 8.901], [1.175, 6.295, 8.908], [3.856, 6.298, 8.904], [1.174, 1.256, 8.905], [3.855, 1.253, 8.905], [0.811, 5.036, 9.71], [4.228, 5.037, 9.697], [4.221, 2.514, 9.7], [0.804, 2.52, 9.694], [4.227, -0.002, 9.712], [0.808, 7.552, 9.71], [1.28, 5.032, 10.983], [3.765, 5.038, 10.973], [1.268, 2.527, 10.97], [3.75, 2.514, 10.974], [1.271, 7.552, 10.982], [3.757, 0.001, 10.986], [3.937, 0.0, 14.074], [3.939, 3.777, 14.082], [2.648, 5.665, 14.111], [2.648, 1.885, 14.11], [0.193, 5.666, 14.115], [0.193, 1.886, 14.114], [0.155, -0.004, 15.948], [0.156, 3.773, 15.952], [2.693, -0.004, 15.953], [2.693, 3.773, 15.956], [1.423, 5.661, 16.061], [1.423, 1.883, 16.06], [3.944, -0.024, 17.884], [3.944, 3.752, 17.888], [0.171, 1.867, 17.939], [0.171, 5.643, 17.94], [2.684, 5.642, 17.937], [2.684, 1.866, 17.936], [1.428, 1.864, 19.836], [1.428, 5.641, 19.837], [2.7, 3.754, 19.838], [2.7, -0.022, 19.837], [0.158, -0.022, 19.836], [0.158, 3.754, 19.838], [3.947, 3.754, 21.789], [3.947, -0.023, 21.788], [0.173, 5.644, 21.737], [0.173, 1.867, 21.736], [2.687, 1.867, 21.736], [2.687, 5.643, 21.736]]}, "structure_relaxed_in_r2scan": {"lattice_angstrom": [[5.035, 0.0, 0.0], [0.0, 7.553, 0.0], [0.272, -3.82, 39.477]], "species": ["Co", "Co", "Si", "Si", "Si", "Si", "Si", "Si", "Si", "Si", "Co", "Co", "F", "F", "F", "F", "F", "F", "C", "C", "C", "C", "C", "C", "C", "C", "C", "C", "C", "C", "C", "C", "C", "C", "C", "C", "C", "C", "C", "C", "C", "C", "C", "C", "C", "C", "C", "C", "C", "C", "C", "C", "C", "C", "C", "C", "C", "C", "C", "C", "C", "C", "C", "C", "C", "C", "C", "C", "C", "C", "C", "C", "C", "C", "C", "C", "C", "C", "C", "C", "C", "C", "C", "C", "C", "C", "C", "C", "C", "C", "C", "C", "C", "C", "C", "C", "C", "C", "C", "C", "C", "C", "C", "C", "C", "C", "C", "C", "C", "C", "C", "C", "C", "C", "C", "C", "C", "C", "C", "C", "C", "C", "C", "C", "C", "C", "C", "C", "C", "C", "C", "C", "C", "C", "C", "C", "C", "C", "C", "C", "C", "C", "C", "C", "C", "C", "C", "C", "C", "C", "F", "F", "F", "F", "F", "F", "Co", "Co", "Si", "Si", "Si", "Si", "Si", "Si", "Si", "Si", "Co", "Co", "Co", "Co", "Si", "Si", "Si", "Si", "Co", "Co", "Si", "Si", "Si", "Si", "Co", "Co", "Si", "Si", "Si", "Si"], "cartesian_positions_angstrom": [[1.162, 1.912, -15.555], [1.162, 5.688, -15.555], [2.443, 7.577, -15.48], [2.443, 3.8, -15.478], [4.916, 7.577, -15.48], [4.916, 3.8, -15.477], [2.4, 1.91, -13.656], [4.96, 1.911, -13.653], [2.4, 5.688, -13.656], [4.96, 5.687, -13.653], [3.681, 7.576, -13.552], [3.68, 3.799, -13.546], [3.778, 3.772, -10.098], [1.245, 1.25, -10.097], [1.249, 3.773, -10.107], [3.785, 1.244, -10.096], [1.242, 6.301, -10.095], [3.79, 6.303, -10.099], [3.33, 3.773, -8.823], [1.703, 1.254, -8.829], [3.328, 1.25, -8.826], [3.33, 6.297, -8.83], [1.703, 3.776, -8.836], [1.705, 6.299, -8.828], [3.698, 5.037, -8.019], [3.698, 2.51, -8.017], [1.337, -0.0, -8.012], [1.339, 2.517, -8.02], [3.699, -0.004, -8.011], [1.339, 5.035, -8.021], [5.037, 5.028, -7.21], [5.036, 7.55, -7.208], [5.038, 2.516, -7.21], [2.518, -0.001, -7.029], [2.518, 2.52, -7.033], [2.518, 5.034, -7.034], [5.038, 6.289, -6.286], [5.035, 3.772, -6.281], [5.036, 1.256, -6.285], [2.518, 6.291, -6.179], [2.516, 1.26, -6.179], [2.521, 3.778, -6.176], [3.792, 6.295, -5.341], [1.244, 1.262, -5.335], [1.246, 3.777, -5.337], [3.792, 3.776, -5.332], [1.246, 6.295, -5.336], [3.79, 1.258, -5.338], [3.789, 2.515, -4.446], [1.246, 2.521, -4.446], [3.79, 7.552, -4.449], [1.246, 5.036, -4.448], [1.246, 0.001, -4.448], [3.789, 5.039, -4.448], [2.518, 0.0, -3.561], [2.518, 2.518, -3.561], [2.518, 5.036, -3.561], [0.0, 0.0, -3.561], [0.0, 2.518, -3.561], [0.0, 5.036, -3.561], [2.518, 1.259, -2.67], [2.518, 3.777, -2.67], [2.518, 6.294, -2.67], [0.0, 1.259, -2.67], [0.0, 3.777, -2.67], [5.036, 6.294, -2.67], [3.777, 6.294, -1.78], [3.777, 1.259, -1.78], [3.777, 3.777, -1.78], [1.259, 6.294, -1.78], [1.259, 1.259, -1.78], [1.259, 3.777, -1.78], [3.777, 7.553, -0.89], [3.777, 2.518, -0.89], [3.777, 5.036, -0.89], [1.259, 7.553, -0.89], [1.259, 2.518, -0.89], [1.259, 5.036, -0.89], [0.0, 5.036, 0.0], [0.0, 0.0, 0.0], [0.0, 2.518, 0.0], [2.518, 5.036, 0.0], [2.518, 0.0, 0.0], [2.518, 2.518, 0.0], [0.0, 6.294, 0.89], [0.0, 1.259, 0.89], [0.0, 3.777, 0.89], [2.518, 6.294, 0.89], [2.518, 1.259, 0.89], [2.518, 3.777, 0.89], [1.259, 3.777, 1.78], [1.259, 6.294, 1.78], [1.259, 1.259, 1.78], [3.777, 3.777, 1.78], [3.777, 6.294, 1.78], [3.777, 1.259, 1.78], [1.259, 5.036, 2.67], [1.259, 7.553, 2.67], [1.259, 2.518, 2.67], [3.777, 5.036, 2.67], [3.777, 7.553, 2.67], [3.777, 2.518, 2.67], [2.518, 2.518, 3.561], [2.518, 5.036, 3.561], [2.518, 0.0, 3.561], [5.036, 2.518, 3.561], [5.036, 5.036, 3.561], [5.036, 0.0, 3.561], [2.516, 1.259, 4.442], [2.512, 3.776, 4.442], [2.519, 6.295, 4.442], [5.037, 6.294, 4.455], [5.036, 1.259, 4.455], [-0.005, 3.776, 4.454], [1.274, 1.264, 5.338], [3.756, 3.777, 5.335], [3.763, 6.294, 5.337], [1.269, 3.78, 5.336], [1.276, 6.294, 5.338], [3.76, 1.256, 5.336], [3.761, 5.035, 6.222], [1.269, 2.522, 6.225], [3.756, 2.517, 6.221], [3.761, 7.552, 6.226], [1.278, 0.002, 6.223], [1.272, 5.036, 6.227], [5.038, -0.002, 7.062], [5.032, 5.036, 7.063], [-0.006, 2.521, 7.06], [2.514, 2.519, 7.169], [2.519, -0.002, 7.174], [2.518, 5.03, 7.168], [5.04, 6.293, 7.919], [-0.003, 3.778, 7.916], [5.034, 1.26, 7.913], [2.511, 3.775, 8.098], [2.523, 6.288, 8.096], [2.515, 1.261, 8.097], [3.851, 3.778, 8.896], [1.174, 3.78, 8.901], [1.185, 6.296, 8.905], [3.861, 6.291, 8.904], [1.177, 1.258, 8.901], [3.855, 1.256, 8.9], [0.813, 5.038, 9.713], [4.224, 5.03, 9.711], [4.219, 2.52, 9.704], [0.808, 2.52, 9.706], [4.232, -0.001, 9.71], [0.822, 7.553, 9.718], [1.272, 5.039, 10.98], [3.77, 5.031, 10.981], [1.276, 2.519, 10.971], [3.756, 2.517, 10.972], [1.29, 7.551, 10.981], [3.759, -0.0, 10.975], [3.949, -0.016, 14.305], [3.948, 3.761, 14.308], [2.67, 5.65, 14.414], [2.67, 1.872, 14.413], [0.191, 5.649, 14.418], [0.191, 1.872, 14.417], [0.152, -0.016, 16.236], [0.152, 3.761, 16.236], [2.713, -0.016, 16.236], [2.712, 3.761, 16.237], [1.432, 5.65, 16.31], [1.432, 1.873, 16.31], [3.951, -0.014, 18.169], [3.951, 3.762, 18.168], [0.178, 1.874, 18.21], [0.178, 5.65, 18.21], [2.688, 5.65, 18.21], [2.688, 1.874, 18.21], [1.433, 1.874, 20.116], [1.433, 5.651, 20.116], [2.716, 3.762, 20.115], [2.716, -0.015, 20.115], [0.15, -0.015, 20.115], [0.15, 3.762, 20.114], [3.951, 3.761, 22.062], [3.951, -0.016, 22.063], [0.179, 5.649, 22.021], [0.179, 1.873, 22.021], [2.688, 1.873, 22.021], [2.688, 5.649, 22.021]]}}], "run_times": ["structure search with the learned potential PET-MAD, 2 runs (118 to 186 atoms): 1,056 to 1,503 s each on 16 vCPUs (AMD EPYC).", "r²SCAN relaxation in our DFT code (186 atoms): 392 s on 16 vCPUs (AMD EPYC).", "r²SCAN single point in our DFT code (186 atoms): 444 s on 16 vCPUs (AMD EPYC)."]}